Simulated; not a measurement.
{"formula": "RbRa4O5", "space_group": "C2/m", "property": "relaxed structure and formation energy", "method": {"name": "r²SCAN", "program": "our DFT code", "known_error": "On oxides and halides in our tests, it missed measured formation enthalpies by 0.07 eV per atom and volumes by 1% on average."}, "notes": ["A learned potential took the relaxation's first steps, and DFT finished it. No distortion of lower symmetry was looked for, except any that an order of spins or orbitals brings, so the crystal may be unstable against one.", "The values with spin–orbit coupling rest on a further run, with no atom moved and the spins started along c. All the others leave it out. In our tests on six compounds, our DFT code and VASP differed by 0.01 eV per atom on average in the coupling's effect on the formation energy.", "The hull is built from a list of measured and predicted phases of these elements, in the same method. Most of those were relaxed by a learned potential and then loosely by DFT, which in a few left the potential's cell as it was.", "The states at the Fermi level are averaged over about 0.1 eV.", "A label such as Ra1 counts that element's sites, in the structure's order.", "The formation energy is relative to bcc Rb, bcc Ra and O₂ molecules.", "Our list of phases has no other structure of this formula, so none was compared.", "Nearly all the compounds of Ra from which the hull is built are copies of like elements' compounds, so a missing competing phase is likelier than usual.", "Radium has no stable isotope, so this crystal is radioactive.", "r²SCAN can give a metal moments that are too large, or that the real one lacks, and can choose the wrong order."], "caution": "Some of these results are doubtful; see the notes after them.", "structure": {"cell": {"a": 13.514, "b": 4.102, "c": 9.9, "beta": 122.21}, "sites": [["Rb", "2a", 0, 0, 0], ["Ra", "4i", 0.2074, 0, 0.8019], ["Ra", "4i", 0.4039, 0, 0.6109], ["O", "2c", 0, 0, 0.5], ["O", "4i", 0.2095, 0, 0.3197], ["O", "4i", 0.3881, 0, 0.1073]], "relaxed_in": "r²SCAN", "before_relaxation": {"source": "a guess, made by putting other elements into another crystal's structure, with its cell estimated from like compounds, by learned potentials and a fit to DFT's volumes", "space_group": "C2/m", "cell": {"a": 13.402, "b": 4.023, "c": 9.911, "beta": 120.06}, "sites": [["Rb", "2a", 0, 0, 0], ["Ra", "4i", 0.2156, 0, 0.8068], ["Ra", "4i", 0.4098, 0, 0.613], ["O", "2c", 0, 0, 0.5], ["O", "4i", 0.2045, 0, 0.3222], ["O", "4i", 0.3823, 0, 0.1165]]}}, "values": {"formation_energy_eV_per_atom": -2.215, "energy_above_hull_meV_per_atom": 31, "cohesive_energy_eV_per_atom": 4.3, "band_gap_eV": 0.0, "states_at_fermi_level_per_eV_per_atom": 0.37, "unenhanced_sommerfeld_coefficient_mJ_per_K2_per_mol_of_atoms": 0.88, "density_g_per_cm3": 7.65, "volume_Å3_per_atom": 23.21, "magnetic_order": "ferromagnetic", "kind_of_order_is_decided_in_this_method": false, "net_moment_μB_per_formula_unit": 1.0, "formation_energy_with_spin_orbit_eV_per_atom": -2.228, "band_gap_with_spin_orbit_eV": 0.0, "states_at_fermi_level_with_spin_orbit_per_eV_per_atom": 0.45, "dimensions_of_bonding": 3, "is_polar": false, "nearest_neighbours_Å": {"Ra–O": 2.67, "Rb–O": 2.91}, "neighbours": {"Rb": "6 O (2 at 2.91 and 4 at 3.06 Å) [RbO₆ octahedron, angles 84 to 96°]", "Ra1": "6 O at 2.69 to 2.89 Å [RaO₆ octahedron, angles 86 to 98°]", "Ra2": "6 O at 2.67 to 2.94 Å [RaO₆ octahedron, angles 85 to 99°]", "O1": "6 Ra (2 at 2.80 and 4 at 2.94 Å)", "O2": "5 Ra (1 at 2.67, 2 at 2.85 and 2 at 2.89 Å) and 1 Rb at 2.91 Å", "O3": "4 Ra (1 at 2.69, 1 at 2.71 and 2 at 2.81 Å) and 2 Rb at 3.06 Å"}, "shortest_distances_of_other_pairs_Å": {"Rb–Ra": 3.92, "Ra–Ra": 4.0}, "lowest_mixture_of_other_formulas": [{"formula": "RaO", "space_group": "Fm-3m", "share_of_atoms": 0.8, "formation_energy_eV_per_atom": -2.527, "structure_is_by_analogy": true}, {"formula": "Rb2O2", "space_group": "Immm", "share_of_atoms": 0.2, "formation_energy_eV_per_atom": -1.125, "structure_is_from": "the Materials Project"}], "energy_above_that_mixture_meV_per_atom": 31}, "notes_on_the_results": {"notes": ["Through its 6 O, Ra1 shares edges with 9 Ra, and corners with 4 Ra (Ra–O–Ra 169 to 180°). Through its 6 O, Ra2 shares edges with 10 Ra, and corners with 5 Ra (Ra–O–Ra 169 to 180°). That count leaves out Rb.", "The relaxed crystal is itself among the listed phases, one built by analogy with a form of RbBa₄O₅.", "The magnetic order is undecided, since the lowest states are too close to rank with confidence.", "The crystal's carriers and moments are those of holes in its anions' p bands. A functional without exact exchange spreads such holes too far, and so can a hybrid on the same symmetric structure. A real crystal would probably trap them, on single anions or in bonds between two, and not be a magnetic metal."]}, "run_times": {"relaxation_and_ground_state": ["The learned potential PET-MAD, first guess at the structure, which DFT may not use (10 atoms): 10 s on 4 vCPUs (AMD EPYC).", "Our DFT code, r²SCAN single point, 10 runs (10 atoms): from 20 s (108 k-points, light settings) to 3.5 min (108 k-points, spin-polarised, light settings) on 4 vCPUs (Intel Xeon), summing to 11 min.", "Our DFT code, r²SCAN single point, 15 runs (spin-polarised): from 13 s (20 atoms, 60 k-points, light settings) to 3.5 min (20 atoms, 288 k-points) on 16 vCPUs, summing to 13 min.", "Our DFT code, r²SCAN relaxation (10 atoms, 200 k-points, spin-polarised, 12 steps): 6.0 min on 16 vCPUs (Intel Xeon).", "Our DFT code, r²SCAN single point with band energies, 2 runs (10 atoms, 576 k-points, spin-polarised): 34 s (bands at 12 k-points) and 79 s (bands at 283 k-points) on 16 vCPUs.", "Our DFT code, r²SCAN single point with density of states (10 atoms, 108 k-points, 864-point k-mesh for the density of states, spin-polarised): 21 s on 16 vCPUs (AMD EPYC).", "Our DFT code, r²SCAN+SOC single point with density of states (10 atoms, 108 k-points, 864-point k-mesh for the density of states): 2.2 min on 16 vCPUs (AMD EPYC).", "Together these used 7.1 vCPU-hours."]}}